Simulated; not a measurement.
{"series": "Ions by the loss of X from AsO2X, in the gas", "what_changes": "the ligand X", "about": "These values are gathered from the members' own records, and the series may have further members that aren't given here. A pair of members is compared in the methods that have both. The methods disagree on it if two put it in opposite orders, each by more than any stated margin, and it's otherwise too close to tell if one is within that margin. Signs are counted likewise. A percentage is null where the mean size is within the margin. Agreement between methods doesn't show that they're right.", "quantities": [{"quantity": "the threshold at 0 K of dissociative attachment, with the electron on what is lost, in eV", "methods_and_checks": ["A threshold is the least energy that an electron has to bring for the parts at rest, with no barrier or resonance calculated, and a negative one means that the step gives out energy. Single points in PySCF, in a triple-zeta basis with diffuse functions (quadruple zeta for CCSD(T)), on ωB97X-D3(BJ) structures, with a shared spin–orbit shift and, unless the value is vertical, zero-point energy. A member may never have been made. Each ion has the lowest form that any start reached. Other isomers weren't searched for, and may lie lower. Thresholds of attachment aren't checked against measurements."], "members": [{"member": "e⁻ + AsO2H → AsO2 + H⁻ (X = H)", "ωB97M-V": 1.66, "PBE0-D3(BJ)": 1.76, "r²SCAN-D4": 1.61, "B2GP-PLYP-D3(BJ)": 1.88, "CCSD(T)": 1.82}, {"member": "e⁻ + AsO2F → AsO2 + F⁻ (X = F)", "ωB97M-V": 0.48, "PBE0-D3(BJ)": 0.49, "r²SCAN-D4": 0.45, "B2GP-PLYP-D3(BJ)": 0.44, "CCSD(T)": 0.61}, {"member": "e⁻ + AsO2Cl → AsO2 + Cl⁻ (X = Cl)", "ωB97M-V": -1.0, "PBE0-D3(BJ)": -0.91, "r²SCAN-D4": -1.0, "B2GP-PLYP-D3(BJ)": -0.95, "CCSD(T)": -0.87}, {"member": "e⁻ + AsO2Br → AsO2 + Br⁻ (X = Br)", "ωB97M-V": -1.25, "PBE0-D3(BJ)": -1.14, "r²SCAN-D4": -1.22, "B2GP-PLYP-D3(BJ)": -1.16, "CCSD(T)": -1.15}, {"member": "e⁻ + AsO2I → AsO2 + I⁻ (X = I)", "ωB97M-V": -1.52, "PBE0-D3(BJ)": -1.37, "r²SCAN-D4": -1.46, "B2GP-PLYP-D3(BJ)": -1.35, "CCSD(T)": -1.38}, {"member": "e⁻ + AsO2(OH) → AsO2 + OH⁻ (X = OH, hydroxo)", "ωB97M-V": 1.44, "PBE0-D3(BJ)": 1.48, "r²SCAN-D4": 1.37, "B2GP-PLYP-D3(BJ)": 1.39, "CCSD(T)": 1.5}], "agreement": {"margin": 0.05, "all methods": {"on_each_member's_sign": {"agree": 6, "disagree": 0}, "on_each_pair's_order": {"agree": 15, "disagree": 0}}, "PBE0-D3(BJ) against ωB97M-V": {"on_each_member's_sign": {"agree": 6, "disagree": 0}, "on_each_pair's_order": {"agree": 15, "disagree": 0}, "mean_difference": 0.0833, "mean_absolute_difference_as_percent_of_the_mean_size": 6.8, "mean_absolute_difference_in_changes_between_members_as_percent_of_their_mean_size": 3.6}, "r²SCAN-D4 against ωB97M-V": {"on_each_member's_sign": {"agree": 6, "disagree": 0}, "on_each_pair's_order": {"agree": 15, "disagree": 0}, "mean_difference": -0.01, "mean_absolute_difference_as_percent_of_the_mean_size": 3.3, "mean_absolute_difference_in_changes_between_members_as_percent_of_their_mean_size": 3.6}, "B2GP-PLYP-D3(BJ) against ωB97M-V": {"on_each_member's_sign": {"agree": 6, "disagree": 0}, "on_each_pair's_order": {"agree": 15, "disagree": 0}, "mean_difference": 0.0733, "mean_absolute_difference_as_percent_of_the_mean_size": 8.4, "mean_absolute_difference_in_changes_between_members_as_percent_of_their_mean_size": 7.9}, "CCSD(T) against ωB97M-V": {"on_each_member's_sign": {"agree": 6, "disagree": 0}, "on_each_pair's_order": {"agree": 15, "disagree": 0}, "mean_difference": 0.12, "mean_absolute_difference_as_percent_of_the_mean_size": 9.8, "mean_absolute_difference_in_changes_between_members_as_percent_of_their_mean_size": 2.4}}}, {"quantity": "the threshold at 0 K of dissociative ionisation, in eV", "methods_and_checks": ["A threshold is the least energy that an electron has to bring for the parts at rest, with no barrier or resonance calculated, and a negative one means that the step gives out energy. Single points in PySCF, in a triple-zeta basis with diffuse functions (quadruple zeta for CCSD(T)), on ωB97X-D3(BJ) structures, with a shared spin–orbit shift and, unless the value is vertical, zero-point energy. A member may never have been made. Each ion has the lowest form that any start reached. Other isomers weren't searched for, and may lie lower. The check that follows covers only the members that are marked as within it. On 16 measured thresholds of dissociative ionisation (of halomethanes, three hydrides and three carbonyls), ωB97M-V is off by a mean of 0.25 eV (2.1%), which passes the limit of 3% that was set beforehand, as do its trends."], "members": [{"member": "e⁻ + AsO2H → AsO2⁺ + H + 2 e⁻ (X = H)", "ωB97M-V": 12.9, "PBE0-D3(BJ)": 13.05, "r²SCAN-D4": 13.15, "B2GP-PLYP-D3(BJ)": 13.13, "CCSD(T)": 13.2}, {"member": "e⁻ + AsO2F → AsO2⁺ + F + 2 e⁻ (X = F)", "ωB97M-V": 14.29, "PBE0-D3(BJ)": 14.42, "r²SCAN-D4": 14.6, "B2GP-PLYP-D3(BJ)": 14.53, "CCSD(T)": 14.62}, {"member": "e⁻ + AsO2Cl → AsO2⁺ + Cl + 2 e⁻ (X = Cl)", "ωB97M-V": 13.07, "PBE0-D3(BJ)": 13.32, "r²SCAN-D4": 13.43, "B2GP-PLYP-D3(BJ)": 13.3, "CCSD(T)": 13.31}, {"member": "e⁻ + AsO2Br → AsO2⁺ + Br + 2 e⁻ (X = Br)", "ωB97M-V": 12.46, "PBE0-D3(BJ)": 12.83, "r²SCAN-D4": 12.96, "B2GP-PLYP-D3(BJ)": 12.81, "CCSD(T)": 12.78}, {"member": "e⁻ + AsO2I → AsO2⁺ + I + 2 e⁻ (X = I)", "ωB97M-V": 11.89, "PBE0-D3(BJ)": 12.31, "r²SCAN-D4": 12.4, "B2GP-PLYP-D3(BJ)": 12.31, "CCSD(T)": 12.22}, {"member": "e⁻ + AsO2(OH) → AsO2⁺ + OH + 2 e⁻ (X = OH, hydroxo)", "ωB97M-V": 13.62, "PBE0-D3(BJ)": 13.77, "r²SCAN-D4": 13.84, "B2GP-PLYP-D3(BJ)": 13.87, "CCSD(T)": 13.94}], "agreement": {"margin": 0.05, "all methods": {"on_each_member's_sign": {"agree": 6, "disagree": 0}, "on_each_pair's_order": {"agree": 15, "disagree": 0}}, "PBE0-D3(BJ) against ωB97M-V": {"on_each_member's_sign": {"agree": 6, "disagree": 0}, "on_each_pair's_order": {"agree": 15, "disagree": 0}, "mean_difference": 0.245, "mean_absolute_difference_as_percent_of_the_mean_size": 1.9, "mean_absolute_difference_in_changes_between_members_as_percent_of_their_mean_size": 14.1}, "r²SCAN-D4 against ωB97M-V": {"on_each_member's_sign": {"agree": 6, "disagree": 0}, "on_each_pair's_order": {"agree": 15, "disagree": 0}, "mean_difference": 0.358, "mean_absolute_difference_as_percent_of_the_mean_size": 2.7, "mean_absolute_difference_in_changes_between_members_as_percent_of_their_mean_size": 14.4}, "B2GP-PLYP-D3(BJ) against ωB97M-V": {"on_each_member's_sign": {"agree": 6, "disagree": 0}, "on_each_pair's_order": {"agree": 15, "disagree": 0}, "mean_difference": 0.287, "mean_absolute_difference_as_percent_of_the_mean_size": 2.2, "mean_absolute_difference_in_changes_between_members_as_percent_of_their_mean_size": 8.4}, "CCSD(T) against ωB97M-V": {"on_each_member's_sign": {"agree": 6, "disagree": 0}, "on_each_pair's_order": {"agree": 15, "disagree": 0}, "mean_difference": 0.307, "mean_absolute_difference_as_percent_of_the_mean_size": 2.4, "mean_absolute_difference_in_changes_between_members_as_percent_of_their_mean_size": 3.5}}}, {"quantity": "the threshold at 0 K of dissociative attachment, with the electron on what remains, in eV", "methods_and_checks": ["A threshold is the least energy that an electron has to bring for the parts at rest, with no barrier or resonance calculated, and a negative one means that the step gives out energy. Single points in PySCF, in a triple-zeta basis with diffuse functions (quadruple zeta for CCSD(T)), on ωB97X-D3(BJ) structures, with a shared spin–orbit shift and, unless the value is vertical, zero-point energy. A member may never have been made. Each ion has the lowest form that any start reached. Other isomers weren't searched for, and may lie lower. Thresholds of attachment aren't checked against measurements."], "members": [{"member": "e⁻ + AsO2H → AsO2⁻ + H (X = H)", "ωB97M-V": -1.14, "PBE0-D3(BJ)": -1.04, "r²SCAN-D4": -1.0, "B2GP-PLYP-D3(BJ)": -1.12, "CCSD(T)": -1.01}, {"member": "e⁻ + AsO2F → AsO2⁻ + F (X = F)", "ωB97M-V": 0.25, "PBE0-D3(BJ)": 0.33, "r²SCAN-D4": 0.46, "B2GP-PLYP-D3(BJ)": 0.28, "CCSD(T)": 0.4}, {"member": "e⁻ + AsO2Cl → AsO2⁻ + Cl (X = Cl)", "ωB97M-V": -0.97, "PBE0-D3(BJ)": -0.77, "r²SCAN-D4": -0.71, "B2GP-PLYP-D3(BJ)": -0.96, "CCSD(T)": -0.9}, {"member": "e⁻ + AsO2Br → AsO2⁻ + Br (X = Br)", "ωB97M-V": -1.58, "PBE0-D3(BJ)": -1.26, "r²SCAN-D4": -1.18, "B2GP-PLYP-D3(BJ)": -1.44, "CCSD(T)": -1.44}, {"member": "e⁻ + AsO2I → AsO2⁻ + I (X = I)", "ωB97M-V": -2.15, "PBE0-D3(BJ)": -1.79, "r²SCAN-D4": -1.74, "B2GP-PLYP-D3(BJ)": -1.95, "CCSD(T)": -1.99}, {"member": "e⁻ + AsO2(OH) → AsO2⁻ + OH (X = OH, hydroxo)", "ωB97M-V": -0.42, "PBE0-D3(BJ)": -0.32, "r²SCAN-D4": -0.3, "B2GP-PLYP-D3(BJ)": -0.39, "CCSD(T)": -0.28}], "agreement": {"margin": 0.05, "all methods": {"on_each_member's_sign": {"agree": 6, "disagree": 0}, "on_each_pair's_order": {"agree": 15, "disagree": 0}}, "PBE0-D3(BJ) against ωB97M-V": {"on_each_member's_sign": {"agree": 6, "disagree": 0}, "on_each_pair's_order": {"agree": 15, "disagree": 0}, "mean_difference": 0.193, "mean_absolute_difference_as_percent_of_the_mean_size": 17.8, "mean_absolute_difference_in_changes_between_members_as_percent_of_their_mean_size": 13.8}, "r²SCAN-D4 against ωB97M-V": {"on_each_member's_sign": {"agree": 6, "disagree": 0}, "on_each_pair's_order": {"agree": 15, "disagree": 0}, "mean_difference": 0.257, "mean_absolute_difference_as_percent_of_the_mean_size": 23.7, "mean_absolute_difference_in_changes_between_members_as_percent_of_their_mean_size": 14.6}, "B2GP-PLYP-D3(BJ) against ωB97M-V": {"on_each_member's_sign": {"agree": 6, "disagree": 0}, "on_each_pair's_order": {"agree": 15, "disagree": 0}, "mean_difference": 0.0717, "mean_absolute_difference_as_percent_of_the_mean_size": 6.6, "mean_absolute_difference_in_changes_between_members_as_percent_of_their_mean_size": 8.4}, "CCSD(T) against ωB97M-V": {"on_each_member's_sign": {"agree": 6, "disagree": 0}, "on_each_pair's_order": {"agree": 15, "disagree": 0}, "mean_difference": 0.132, "mean_absolute_difference_as_percent_of_the_mean_size": 12.1, "mean_absolute_difference_in_changes_between_members_as_percent_of_their_mean_size": 3.3}}}]}